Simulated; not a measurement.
{"material": "amorphous SiO₂/largely crystalline HfO₂ with an oxide layer of 50% Ce and 50% Sn", "family": "dipole layers between amorphous silica and largely crystalline hafnia", "design": {"dopant": "Sn", "codopant": "Ce", "share": 50}, "added_cations_1e14_per_cm2": {"Ce": 3.63, "Sn": 3.63}, "method": "Learned potentials made this structure. NEP89 quenched the two films, and PET-MAD relaxed them, and then, with every mass set to 25 u, melted the middle of the stack at 5000 K, held it at 3200 K for 4.5 ps, cooled it to 1400 K in 9 ps and then to 100 K, and relaxed it. r²SCAN at 500 eV (PAW, Γ point, dipole correction) then relaxed it for up to 12 steps, towards 0.12 eV/Å. Atoms tagged 0 stayed where the potentials put them, and those tagged 2 moved as one body. The undoped stacks' and crystalline oxides' values were calculated beforehand in the DFT code, with the same PAW files. A threshold shift is the vacuum step of a blank, which is the same stack with a layer of HfO₂, less this stack's.", "check_against_measurements": "This method missed its check: for six elements, differences between mean shifts were 0.32 V off, where 0.25 was allowed and predicting no change gives 0.44. That supports a large change's direction, and not its size. The other quantities are unchecked. No measured shift was compared for Ce. No measured shift was compared for Sn.", "limits": "There is no silicon channel, gate metal or fixed charge, and the layer was put at the interface by hand. The potentials have no explicit long-range electrostatics. PET-MAD's energies favour large dipoles more than r²SCAN's do, so it probably exaggerates differences between layers. The slab's free faces can set its gap. The melt's height is fixed by an assumed volume for each oxide, which the added thickness mostly repeats.", "note": "This is one small glass. Its step scatters from glass to glass by 0.6 to 1.2 V, depending on the layer, so only the mean of many is a prediction. A state's shares are as the DFT code divides it among the atoms, and another division would give other shares.", "zero_of_the_shifts": "The blank only adds HfO₂ to HfO₂, which should shift nothing, yet its vacuum step lies 0.26 ± 0.05 V from that of the stack with no layer, for an unknown cause. So the zero of these shifts is unsure by about that much, and those from the blank were mostly more negative than the measured ones.", "threshold_shift_of_all_cells_V": {"mean": -0.331, "standard_error": 0.055, "cells": 119, "mean_from_the_stack_with_no_layer": -0.073}, "r2SCAN": {"vacuum_step_hafnia_less_silica_eV": -1.096, "slab_gap_eV": 1.435, "highest_filled_state_shares": {"Si": 0.0, "O": 0.95, "Hf": 0.05, "Ce": 0.0, "Sn": 0.0}, "lowest_empty_state_shares": {"Si": 0.0, "O": 0.03, "Hf": 0.0, "Ce": 0.97, "Sn": 0.0}, "threshold_shift_V": -0.145, "largest_force_left_eV_per_angstrom": 0.039, "dopants": {"Ce": {"effective_coordination_number": 3.82, "oxygen_bond_angstrom": 2.177, "share_of_its_oxygens_on_Si": 0.5, "share_of_its_oxygens_on_Hf": 0.29}, "Sn": {"effective_coordination_number": 5.15, "oxygen_bond_angstrom": 2.018, "share_of_its_oxygens_on_Si": 0.28, "share_of_its_oxygens_on_Hf": 0.44}}, "Si_O_Si_bridges": 38, "oxygens_on_one_Si": 20, "O_O_bonds": 0}, "structure_from_the_learned_potentials": {"cell_angstrom": [10.5, 10.5, 29.0], "elements": "Si Si O O O O Si Si O Si Si Si O O Si O O O O O Si Si Si O Si Si O O Si Si O Si O O O O O Si Si O O O O O O O O O O O Si O Si O O O Si O O O Si O O O O O O O O Si Si O O O O O Hf Hf Hf O O O Hf O O O O O Hf O Hf O Hf O O O O Hf O O Hf O Hf Hf Hf O O Hf Hf O Hf O O O O O Hf O O O O O Hf Hf Hf O Hf O Hf O O O O O O Hf O O O O O Hf O Hf Ce O O O O O O Sn Sn O O O Sn Ce O O O Ce O O Sn O O Ce", "tags": "111011101000100000101010100111110001000011100110010010100101111001100101112111111212122221212121122212221112112222121112212121122211112222221121111111111111111111111111", "positions_angstrom": [[0.152, 3.625, 11.491], [8.089, 1.07, 9.058], [2.164, 5.898, 9.499], [2.651, 1.291, 7.055], [3.424, 8.582, 10.794], [6.115, 8.658, 12.22], [4.943, 4.586, 11.722], [8.625, 1.405, 5.945], [8.613, 8.973, 11.913], [2.862, 2.906, 6.985], [1.826, 6.92, 8.338], [10.411, 3.842, 5.896], [9.343, 7.128, 14.813], [6.499, 3.457, 7.218], [7.624, 4.631, 7.263], [4.256, 3.054, 6.064], [7.015, 5.874, 6.439], [8.949, 10.359, 5.523], [8.749, 2.779, 16.86], [7.37, 8.236, 5.397], [9.036, 0.002, 11.829], [3.783, 0.12, 7.092], [2.511, 4.341, 9.72], [3.461, 9.398, 6.061], [7.446, 7.923, 11.613], [7.291, 8.768, 8.603], [8.755, 1.414, 7.588], [0.312, 4.562, 12.797], [9.833, 4.012, 16.886], [7.689, 3.924, 10.113], [9.065, 0.586, 10.282], [1.377, 0.652, 11.8], [2.096, 7.242, 5.192], [6.136, 8.044, 7.713], [7.091, 1.838, 5.459], [9.164, 10.104, 15.695], [9.135, 4.276, 6.808], [0.604, 6.722, 5.679], [6.324, 7.329, 6.25], [3.176, 3.6, 8.444], [0.721, 8.399, 17.868], [9.078, 3.789, 10.988], [7.358, 2.404, 9.613], [7.843, 4.937, 8.826], [9.776, 2.42, 5.313], [7.358, 7.907, 9.968], [1.573, 8.412, 8.975], [1.421, 3.504, 6.478], [3.222, 7.095, 7.515], [3.025, 7.246, 18.157], [3.409, 7.758, 6.037], [8.639, 8.682, 7.644], [5.472, 5.295, 16.273], [4.869, 7.239, 5.528], [3.661, 4.206, 10.815], [10.0, 7.893, 5.414], [8.78, 8.806, 5.996], [0.797, 2.182, 11.983], [7.026, 10.352, 8.851], [6.388, 4.394, 10.974], [2.641, 6.026, 19.201], [7.057, 5.581, 16.054], [2.058, 5.666, 15.373], [5.224, 0.85, 6.868], [3.758, 9.966, 8.553], [0.303, 3.753, 18.199], [1.844, 0.213, 10.293], [0.204, 5.249, 5.059], [0.657, 6.54, 7.296], [2.66, 9.434, 9.663], [5.748, 2.313, 6.346], [1.059, 3.794, 10.146], [1.228, 6.188, 20.012], [6.295, 2.457, 20.318], [8.017, 2.49, 23.936], [9.043, 9.363, 20.122], [2.926, 7.418, 15.896], [7.6, 6.082, 18.095], [5.07, 7.707, 19.826], [6.471, 1.584, 15.701], [5.497, 2.862, 18.111], [2.768, 5.995, 23.93], [10.248, 7.811, 19.651], [10.459, 2.493, 23.879], [3.562, 1.003, 18.127], [8.019, 5.989, 23.931], [2.761, 9.494, 23.933], [10.413, 7.746, 21.922], [9.164, 7.742, 23.509], [3.844, 6.088, 20.288], [6.577, 9.49, 22.408], [7.922, 3.414, 13.986], [9.165, 0.739, 23.511], [8.774, 7.961, 17.84], [7.69, 4.236, 22.119], [3.102, 9.441, 16.533], [1.222, 8.597, 15.091], [3.911, 0.741, 23.509], [5.163, 0.74, 21.924], [7.692, 0.738, 22.123], [2.177, 2.596, 18.668], [5.164, 7.739, 21.922], [3.911, 7.743, 23.506], [3.914, 4.242, 23.51], [10.17, 0.669, 19.814], [6.328, 9.412, 20.348], [6.258, 0.489, 18.331], [1.328, 5.995, 22.403], [7.55, 9.453, 18.718], [6.344, 5.997, 20.254], [6.577, 5.989, 22.408], [7.691, 7.741, 22.121], [5.163, 4.24, 21.926], [10.415, 0.741, 21.923], [1.12, 9.451, 20.226], [10.46, 5.994, 23.876], [5.04, 4.236, 19.698], [1.03, 1.245, 14.916], [5.493, 5.367, 17.942], [2.441, 7.745, 22.114], [2.442, 0.744, 22.117], [0.931, 2.534, 20.312], [6.576, 2.487, 22.409], [7.523, 2.204, 18.449], [1.325, 9.494, 22.404], [9.125, 6.141, 19.775], [4.893, 0.887, 19.792], [10.455, 9.494, 23.878], [1.328, 2.493, 22.406], [2.766, 2.494, 23.934], [7.882, 4.2, 18.877], [8.777, 0.541, 18.294], [8.914, 2.305, 20.044], [1.078, 0.801, 18.353], [5.202, 9.49, 23.876], [9.164, 4.238, 23.506], [5.208, 2.49, 23.882], [5.21, 5.994, 23.882], [8.013, 9.49, 23.941], [2.442, 4.243, 22.119], [6.322, 7.85, 18.269], [9.72, 4.15, 19.926], [10.414, 4.239, 21.92], [2.347, 9.673, 18.394], [2.112, 3.733, 14.725], [3.544, 8.475, 14.11], [3.879, 9.462, 19.703], [3.957, 1.233, 14.838], [4.857, 3.933, 15.601], [2.948, 4.542, 18.658], [2.597, 2.89, 16.619], [2.464, 10.282, 14.692], [4.32, 7.975, 12.389], [2.608, 0.265, 12.75], [0.074, 10.349, 12.331], [9.353, 5.519, 17.04], [10.026, 8.385, 16.173], [9.426, 1.464, 14.942], [4.877, 3.468, 12.892], [4.677, 6.06, 12.313], [3.702, 2.575, 20.084], [8.744, 5.418, 13.971], [4.658, 6.578, 15.743], [10.482, 3.752, 15.411], [4.577, 2.062, 16.543], [7.792, 6.511, 12.31], [8.2, 0.925, 12.884], [6.213, 2.075, 13.755]]}, "structure_after_r2SCAN": {"cell_angstrom": [10.5, 10.5, 29.0], "elements": "Si Si O O O O Si Si O Si Si Si O O Si O O O O O Si Si Si O Si Si O O Si Si O Si O O O O O Si Si O O O O O O O O O O O Si O Si O O O Si O O O Si O O O O O O O O Si Si O O O O O Hf Hf Hf O O O Hf O O O O O Hf O Hf O Hf O O O O Hf O O Hf O Hf Hf Hf O O Hf Hf O Hf O O O O O Hf O O O O O Hf Hf Hf O Hf O Hf O O O O O O Hf O O O O O Hf O Hf Ce O O O O O O Sn Sn O O O Sn Ce O O O Ce O O Sn O O Ce", "tags": "111011101000100000101010100111110001000011100110010010100101111001100101112111111212122221212121122212221112112222121112212121122211112222221121111111111111111111111111", "positions_angstrom": [[0.171, 3.694, 11.355], [8.116, 1.051, 9.044], [2.147, 5.899, 9.506], [2.651, 1.291, 7.055], [3.382, 8.649, 10.791], [6.368, 8.755, 12.06], [4.94, 4.622, 11.657], [8.625, 1.405, 5.945], [8.877, 8.976, 11.771], [2.862, 2.906, 6.985], [1.826, 6.92, 8.338], [10.411, 3.842, 5.896], [9.819, 7.488, 14.524], [6.499, 3.457, 7.218], [7.624, 4.631, 7.263], [4.256, 3.054, 6.064], [7.015, 5.874, 6.439], [8.949, 10.359, 5.523], [9.435, 2.942, 16.52], [7.37, 8.236, 5.397], [9.223, 0.026, 11.74], [3.783, 0.12, 7.092], [2.501, 4.342, 9.689], [3.461, 9.398, 6.061], [7.679, 7.939, 11.531], [7.291, 8.768, 8.603], [8.755, 1.414, 7.588], [0.382, 4.838, 12.444], [10.545, 4.157, 16.536], [7.701, 3.882, 10.073], [9.183, 0.595, 10.193], [1.513, 0.79, 11.74], [2.096, 7.242, 5.192], [6.136, 8.044, 7.713], [7.091, 1.838, 5.459], [9.714, 10.313, 15.464], [9.135, 4.276, 6.808], [0.604, 6.722, 5.679], [6.324, 7.329, 6.25], [3.176, 3.6, 8.444], [1.426, 8.56, 17.576], [9.094, 3.718, 10.894], [7.345, 2.364, 9.594], [7.843, 4.937, 8.826], [9.776, 2.42, 5.313], [7.481, 7.855, 9.908], [1.564, 8.421, 8.962], [1.421, 3.504, 6.478], [3.222, 7.095, 7.515], [3.737, 7.422, 17.909], [3.409, 7.758, 6.037], [8.639, 8.682, 7.644], [6.093, 5.486, 16.034], [4.869, 7.239, 5.528], [3.631, 4.191, 10.811], [10.0, 7.893, 5.414], [8.78, 8.806, 5.996], [0.823, 2.297, 12.003], [7.026, 10.352, 8.851], [6.418, 4.26, 11.028], [3.372, 6.195, 18.946], [7.668, 5.791, 15.776], [2.682, 5.834, 15.123], [5.224, 0.85, 6.868], [3.758, 9.966, 8.553], [0.988, 3.941, 17.874], [1.828, 0.285, 10.218], [0.204, 5.249, 5.059], [0.657, 6.54, 7.296], [2.63, 9.472, 9.632], [5.748, 2.313, 6.346], [1.058, 3.709, 9.993], [1.964, 6.363, 19.752], [7.033, 2.631, 20.024], [8.767, 2.668, 23.641], [9.767, 9.528, 19.809], [3.513, 7.59, 15.691], [8.304, 6.254, 17.807], [5.795, 7.879, 19.539], [7.063, 1.729, 15.414], [6.209, 3.039, 17.836], [3.517, 6.172, 23.635], [10.976, 7.979, 19.369], [11.209, 2.67, 23.584], [4.279, 1.155, 17.884], [8.769, 6.166, 23.636], [3.511, 9.671, 23.639], [11.163, 7.923, 21.627], [9.914, 7.919, 23.214], [4.581, 6.251, 20.024], [7.327, 9.667, 22.114], [8.422, 3.556, 13.785], [9.915, 0.916, 23.216], [9.48, 8.116, 17.551], [8.44, 4.414, 21.824], [3.733, 9.623, 16.284], [1.817, 8.756, 14.848], [4.661, 0.919, 23.214], [5.913, 0.918, 21.629], [8.442, 0.915, 21.828], [2.898, 2.772, 18.426], [5.914, 7.917, 21.627], [4.661, 7.92, 23.211], [4.663, 4.42, 23.216], [10.867, 0.845, 19.537], [7.069, 9.594, 20.046], [6.965, 0.665, 18.031], [2.078, 6.172, 22.108], [8.263, 9.633, 18.408], [7.098, 6.173, 19.945], [7.327, 6.166, 22.113], [8.441, 7.919, 21.826], [5.913, 4.418, 21.631], [11.164, 0.919, 21.628], [1.846, 9.612, 19.943], [11.21, 6.171, 23.581], [5.768, 4.402, 19.43], [1.59, 1.333, 14.825], [6.164, 5.564, 17.688], [3.191, 7.923, 21.82], [3.192, 0.922, 21.823], [1.633, 2.749, 20.022], [7.326, 2.665, 22.114], [8.244, 2.389, 18.15], [2.075, 9.672, 22.109], [9.868, 6.303, 19.423], [5.634, 1.052, 19.526], [11.205, 9.672, 23.584], [2.078, 2.671, 22.111], [3.516, 2.671, 23.64], [8.612, 4.374, 18.552], [9.492, 0.729, 18.018], [9.628, 2.486, 19.751], [1.795, 0.981, 18.114], [5.952, 9.667, 23.582], [9.914, 4.416, 23.212], [5.958, 2.667, 23.588], [5.96, 6.171, 23.587], [8.762, 9.668, 23.647], [3.192, 4.421, 21.824], [7.032, 8.026, 17.974], [10.449, 4.315, 19.638], [11.164, 4.417, 21.626], [3.051, 9.85, 18.162], [2.929, 3.871, 14.531], [4.094, 8.694, 13.928], [4.614, 9.628, 19.433], [4.527, 1.4, 14.606], [5.542, 4.083, 15.392], [3.648, 4.715, 18.385], [3.327, 3.036, 16.4], [3.041, 10.459, 14.49], [4.581, 8.081, 12.165], [2.856, 0.52, 12.564], [0.247, 10.464, 12.347], [10.004, 5.659, 16.59], [10.643, 8.62, 15.902], [10.027, 1.633, 14.596], [4.807, 3.67, 12.952], [4.783, 6.166, 12.041], [4.429, 2.738, 19.821], [9.255, 5.68, 13.874], [5.238, 6.723, 15.465], [11.214, 3.874, 15.078], [5.274, 2.15, 16.322], [7.997, 6.548, 12.257], [8.396, 0.989, 12.749], [6.707, 2.431, 13.518]]}, "run_times": ["melt and quench of 2 cells with the learned potential PET-MAD, 64 runs (168 atoms): 2,200 to 5,643 s each on 4 vCPUs (AMD EPYC, Intel Xeon).", "r²SCAN relaxation, 127 runs (168 atoms): 482 to 7,716 s each on 16 vCPUs (AMD EPYC, Intel Xeon).", "HSE06 single point, 4 runs (168 atoms): 494 to 1,278 s each on 16 vCPUs (AMD EPYC, Intel Xeon)."]}